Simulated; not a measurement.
{"formula": "Tl5PaS5", "space_group": "C2/m", "property": "orbital make-up of the electronic states", "method": {"name": "r²SCAN+rVV10, with Löwdin's projections of the states", "program": "our DFT code", "known_error": "In our tests on 61 crystals, our DFT code and VASP agreed within 0.05 eV on a centre and 1 point on a share nine times in ten, but another choice of orbitals often changes a share by 10 to 60% of itself, and typically moves a centre by 0.1 eV, or by 0.3 for an early metal's d and 0.7 for a metal's p."}, "notes": ["Our DFT code projects the states on free atoms' orbitals, made orthogonal by Löwdin's method, and our own script averages over energy, so counts and shares are approximate.", "A shell's centre is the mean energy of the middle 80% of its filled states, over all its element's atoms, and its marks are the means around their 10% and 90% points. Its count includes its share of the bonds, so a formally empty shell has one too.", "Energies are from the valence-band top, and states are counted down to −12 eV, or −17 for Tl 6s, Tl 6p, Pa 6d and S 3p. A shell may have gaps between its marks, so its centre is a mean and needn't be a level. Weight in a distant band can pull a mark far out, and the centre too.", "In reality the 5f states of Pa are much changed by spin–orbit coupling and by correlation, which are left out, so their figures are only a rough guide.", "The shares of the highest filled and the lowest empty state are means over any states that are degenerate with them. Those within 0.3 eV can differ, since a flatter band nearby can outweigh that state.", "The rest of the states lies in shells that aren't named, such as most elements' outer s, or in no orbital, as between the atoms. Most metals' empty p shells aren't projected on, so their neighbours' counts and shares take in part of that weight.", "The d shell of Pa is wide enough to take in part of the neighbours' states, so its weight in the filled states can be too high.", "These states are calculated without spin–orbit coupling, which would split Tl 6p.", "The remaining notes are on the crystal's structure and ground state.", "Few compounds of Pa have been made, so a missing competing phase is likelier than usual.", "The gap in r²SCAN+rVV10 is typically 20 to 30% too narrow, by our tests.", "With spin–orbit coupling a gap in r²SCAN+rVV10 is usually too narrow, so it needn't be nearer the real one than the gap without."], "values": {"filled_shells": {"Tl 6s": {"electrons_per_atom": 1.8, "centre_eV": -4.27, "lower_mark_eV": -6.0, "upper_mark_eV": -0.7}, "Tl 6p": {"electrons_per_atom": 1.0, "centre_eV": null, "lower_mark_eV": null, "upper_mark_eV": -1.1}, "Pa 6d": {"electrons_per_atom": 2.7, "centre_eV": null, "lower_mark_eV": null, "upper_mark_eV": -1.1}, "Pa 5f": {"electrons_per_atom": 1.7, "centre_eV": -1.22, "lower_mark_eV": -3.6, "upper_mark_eV": -0.3}, "S 3p": {"electrons_per_atom": 4.5, "centre_eV": -1.95, "lower_mark_eV": -4.4, "upper_mark_eV": -0.6}}, "shares_within_0.3_eV_of_the_valence_band_top_percent": {"S 3p": 55, "Tl 6s": 23, "Pa 5f": 13, "Pa 6d": 4, "Tl 6p": 2, "the rest": 3}, "shares_within_0.3_eV_of_the_conduction_band_bottom_percent": {"Pa 5f": 63, "Tl 6p": 26, "Tl 6s": 4, "S 3p": 3, "Pa 6d": 1, "the rest": 3}, "shares_of_the_highest_filled_state_percent": {"S 3p": 52, "Tl 6s": 23, "Pa 5f": 20, "Tl 6p": 3, "the rest": 3}, "shares_of_the_lowest_empty_state_percent": {"Tl 6p": 56, "Pa 5f": 26, "Tl 6s": 6, "S 3p": 4, "Pa 6d": 1, "the rest": 7}}, "structure": {"cell": {"a": 13.668, "b": 5.731, "c": 8.911, "beta": 114.21}, "sites": [["Tl", "2a", 0, 0, 0], ["Tl", "4i", 0.2941, 0, 0.1932], ["Tl", "4i", 0.3552, 0, 0.7083], ["Pa", "2c", 0, 0, 0.5], ["S", "2d", 0, 0.5, 0.5], ["S", "4i", 0.1358, 0, 0.802], ["S", "4i", 0.1587, 0, 0.4073]], "relaxed_in": "r²SCAN+rVV10", "starting_structure": "a calculated one from the Alexandria database"}, "ground_state": {"method": "r²SCAN+rVV10", "program": "our DFT code", "energy_above_hull_meV_per_atom": 21, "magnetic_order": "none"}, "notes_on_the_results": {"notes": ["Part of Tl 6p lies far down, among the s bands, which pull its lower mark down to −11.8 eV, and can pull its centre too, which comes out at −3.90 eV, so neither is given as a value.", "Part of Pa 6d lies far down, among the s bands, which pull its lower mark down to −12.2 eV, and can pull its centre too, which comes out at −4.40 eV, so neither is given as a value."]}, "run_times": {"this_property": ["Our DFT code, r²SCAN+rVV10 single point with density of states (11 atoms, 75 k-points, 847-point k-mesh for the density of states): 59 s on 16 vCPUs (Intel Xeon)."]}}